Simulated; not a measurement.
{"material": "amorphous SiO₂/largely crystalline HfO₂ with an oxide layer of Li", "family": "dipole layers between amorphous silica and largely crystalline hafnia", "design": {"dopant": "Li", "codopant": null, "share": 50}, "added_cations_1e14_per_cm2": {"Li": 7.26}, "method": "Learned potentials made this structure. NEP89 quenched the two films, and PET-MAD relaxed them, and then, with every mass set to 25 u, melted the middle of the stack at 5000 K, held it at 3200 K for 4.5 ps, cooled it to 1400 K in 9 ps and then to 100 K, and relaxed it. r²SCAN at 500 eV (PAW, Γ point, dipole correction) then relaxed it for up to 12 steps, towards 0.12 eV/Å. Atoms tagged 0 stayed where the potentials put them, and those tagged 2 moved as one body. The undoped stacks' and crystalline oxides' values were calculated beforehand in the DFT code, with the same PAW files. A threshold shift is the vacuum step of a blank, which is the same stack with a layer of HfO₂, less this stack's.", "check_against_measurements": "This method missed its check: for six elements, differences between mean shifts were 0.32 V off, where 0.25 was allowed and predicting no change gives 0.44. That supports a large change's direction, and not its size. The other quantities are unchecked. No measured shift was compared for Li.", "limits": "There is no silicon channel, gate metal or fixed charge, and the layer was put at the interface by hand. The potentials have no explicit long-range electrostatics. PET-MAD's energies favour large dipoles more than r²SCAN's do, so it probably exaggerates differences between layers. The slab's free faces can set its gap. The melt's height is fixed by an assumed volume for each oxide, which the added thickness mostly repeats.", "note": "This is one small glass. Its step scatters from glass to glass by 0.6 to 1.2 V, depending on the layer, so only the mean of many is a prediction. A state's shares are as the DFT code divides it among the atoms, and another division would give other shares.", "zero_of_the_shifts": "The blank only adds HfO₂ to HfO₂, which should shift nothing, yet its vacuum step lies 0.26 ± 0.05 V from that of the stack with no layer, for an unknown cause. So the zero of these shifts is unsure by about that much, and those from the blank were mostly more negative than the measured ones.", "threshold_shift_of_all_cells_V": {"mean": -0.852, "standard_error": 0.079, "cells": 126, "mean_from_the_stack_with_no_layer": -0.586}, "r2SCAN": {"vacuum_step_hafnia_less_silica_eV": -1.528, "slab_gap_eV": 4.051, "highest_filled_state_shares": {"O": 0.93, "Si": 0.01, "Hf": 0.05, "Li": 0.02}, "lowest_empty_state_shares": {"O": 0.4, "Si": 0.0, "Hf": 0.59, "Li": 0.0}, "threshold_shift_V": -0.396, "largest_force_left_eV_per_angstrom": 0.299, "dopants": {"Li": {"effective_coordination_number": 2.89, "oxygen_bond_angstrom": 1.971, "share_of_its_oxygens_on_Si": 0.7, "share_of_its_oxygens_on_Hf": 0.75}}, "Si_O_Si_bridges": 40, "oxygens_on_one_Si": 16, "O_O_bonds": 0}, "structure_from_the_learned_potentials": {"cell_angstrom": [10.5, 10.5, 27.0], "elements": "O O O O O Si O Si O O O O Si O Si O Si O Si O O O O Si O Si Si Si O Si O O O Si O Si Si O Si Si O O Si O O Si O Si O O O O O O O Si Si O O O O Si O O O O O O Si O O Si O O O O Hf O Hf Hf Hf Hf O O O O O O O Hf O O O O O O Hf O Hf Hf O O O O O O Hf O O O O Hf O Hf O O O Hf O Hf O O O O Hf O O O O O Hf Hf Hf O O Hf Hf O O Hf O Hf Hf Hf Li Li Li Li Li Li O Li Li O O O", "tags": "111010001010100110011111111010010001111111010010001100111010000001000010112111222221212221211121221211112122112121212222221122122212111112112112111111111111", "positions_angstrom": [[4.213, 2.31, 9.803], [2.353, 7.896, 9.923], [5.489, 6.37, 11.481], [7.817, 4.798, 7.88], [1.426, 3.395, 12.144], [1.522, 1.25, 6.129], [5.402, 3.393, 7.623], [4.64, 0.647, 6.26], [8.627, 9.866, 11.092], [2.52, 8.545, 5.309], [4.517, 5.002, 9.562], [1.077, 5.396, 6.61], [4.348, 0.756, 9.313], [9.558, 6.74, 7.841], [8.636, 4.002, 6.724], [2.376, 1.026, 11.558], [4.525, 6.318, 12.772], [3.071, 0.876, 6.015], [10.462, 2.067, 8.483], [4.049, 4.789, 13.235], [3.067, 6.859, 12.243], [7.135, 6.404, 9.434], [2.175, 0.749, 14.173], [9.607, 6.144, 11.588], [10.32, 1.33, 11.654], [1.908, 7.749, 11.497], [9.047, 0.864, 10.75], [1.106, 8.886, 6.026], [6.641, 4.128, 10.697], [4.436, 5.568, 5.628], [0.708, 10.421, 5.566], [0.842, 2.69, 9.71], [4.964, 9.688, 5.627], [10.241, 6.297, 6.422], [1.336, 2.779, 5.524], [8.216, 8.76, 12.214], [3.676, 4.151, 14.704], [6.692, 8.964, 12.688], [5.917, 2.05, 14.54], [2.579, 10.453, 12.794], [2.175, 3.587, 14.837], [9.454, 5.329, 10.117], [2.011, 4.146, 6.156], [1.667, 9.12, 12.327], [1.316, 8.785, 7.653], [4.153, 4.334, 8.108], [5.892, 2.523, 12.999], [5.995, 3.208, 6.099], [0.04, 7.7, 5.644], [4.352, 5.691, 7.249], [0.644, 6.728, 11.609], [9.226, 5.114, 12.74], [7.597, 3.036, 5.993], [9.241, 5.176, 5.754], [3.089, 10.218, 9.213], [1.192, 2.144, 11.216], [5.98, 5.514, 10.187], [9.753, 3.099, 7.465], [8.547, 7.352, 11.473], [5.626, 4.54, 5.234], [3.855, 8.33, 7.548], [4.02, 8.399, 5.918], [4.667, 7.1, 5.182], [5.421, 1.825, 5.495], [1.115, 1.322, 7.674], [9.412, 1.031, 9.158], [2.792, 3.655, 7.509], [5.012, 0.698, 7.845], [2.661, 8.774, 8.57], [3.067, 4.83, 5.114], [4.499, 2.766, 15.105], [8.626, 5.834, 8.81], [5.488, 0.327, 10.409], [6.006, 3.437, 17.681], [2.216, 2.133, 21.885], [7.204, 2.459, 15.439], [7.503, 5.09, 17.624], [9.373, 8.478, 17.579], [7.466, 8.531, 21.458], [2.214, 5.945, 20.362], [0.466, 8.532, 21.46], [0.466, 3.281, 21.46], [7.466, 7.058, 20.07], [5.813, 0.491, 14.665], [0.465, 9.783, 19.875], [1.73, 8.464, 17.488], [0.466, 1.81, 20.07], [5.717, 7.386, 21.884], [0.466, 4.532, 19.877], [4.037, 4.585, 17.814], [9.214, 9.825, 21.831], [2.64, 3.122, 17.599], [9.228, 5.986, 18.319], [0.112, 9.781, 15.67], [9.215, 2.133, 21.884], [7.266, 8.961, 15.803], [3.966, 8.531, 21.461], [7.465, 1.808, 20.07], [5.907, 2.277, 11.071], [5.715, 5.944, 20.362], [8.989, 0.586, 18.166], [2.124, 0.389, 18.258], [5.674, 5.848, 18.23], [0.291, 7.034, 15.563], [2.215, 7.384, 21.886], [4.015, 8.489, 15.773], [5.715, 0.695, 20.359], [9.216, 7.384, 21.885], [6.225, 0.525, 18.086], [2.354, 5.86, 18.266], [3.964, 4.531, 19.879], [0.527, 6.712, 17.547], [7.465, 9.782, 19.874], [0.408, 3.319, 17.898], [3.964, 9.781, 19.877], [5.232, 7.044, 13.979], [2.213, 9.826, 21.834], [2.215, 0.696, 20.36], [0.466, 7.059, 20.071], [9.216, 0.696, 20.359], [5.716, 2.135, 21.885], [5.715, 4.576, 21.836], [9.178, 8.757, 13.496], [8.833, 3.356, 17.766], [7.466, 3.28, 21.46], [3.966, 1.809, 20.071], [0.584, 1.713, 16.702], [3.965, 7.057, 20.074], [7.463, 4.532, 19.877], [2.213, 4.576, 21.837], [7.361, 2.02, 17.395], [9.216, 5.945, 20.361], [5.411, 9.117, 14.394], [3.944, 0.456, 16.566], [4.06, 9.771, 12.926], [9.266, 8.388, 15.407], [3.686, 9.335, 17.625], [9.215, 4.574, 21.833], [7.642, 5.879, 15.892], [2.568, 1.689, 16.088], [5.716, 9.826, 21.833], [0.297, 10.162, 17.606], [7.237, 9.258, 17.839], [3.966, 3.28, 21.461], [5.356, 9.396, 11.502], [8.064, 5.247, 14.219], [1.823, 8.465, 15.442], [5.176, 6.759, 15.939], [8.456, 3.79, 11.426], [0.717, 5.155, 14.961], [7.868, 1.912, 11.055], [2.382, 4.855, 11.872], [1.208, 2.466, 13.706], [5.504, 8.48, 18.024], [0.487, 4.799, 16.749], [4.035, 5.211, 15.873]]}, "structure_after_r2SCAN": {"cell_angstrom": [10.5, 10.5, 27.0], "elements": "O O O O O Si O Si O O O O Si O Si O Si O Si O O O O Si O Si Si Si O Si O O O Si O Si Si O Si Si O O Si O O Si O Si O O O O O O O Si Si O O O O Si O O O O O O Si O O Si O O O O Hf O Hf Hf Hf Hf O O O O O O O Hf O O O O O O Hf O Hf Hf O O O O O O Hf O O O O Hf O Hf O O O Hf O Hf O O O O Hf O O O O O Hf Hf Hf O O Hf Hf O O Hf O Hf Hf Hf Li Li Li Li Li Li O Li Li O O O", "tags": "111010001010100110011111111010010001111111010010001100111010000001000010112111222221212221211121221211112122112121212222221122122212111112112112111111111111", "positions_angstrom": [[4.157, 2.363, 9.756], [2.332, 7.867, 9.89], [5.552, 6.284, 11.466], [7.817, 4.798, 7.88], [1.052, 3.368, 12.244], [1.522, 1.25, 6.129], [5.402, 3.393, 7.623], [4.64, 0.647, 6.26], [8.406, 9.899, 10.948], [2.52, 8.545, 5.309], [4.51, 5.036, 9.542], [1.077, 5.396, 6.61], [4.323, 0.802, 9.3], [9.558, 6.74, 7.841], [8.636, 4.002, 6.724], [2.291, 1.091, 11.576], [4.516, 6.283, 12.697], [3.071, 0.876, 6.015], [10.462, 2.067, 8.483], [3.929, 4.766, 13.065], [3.115, 6.955, 12.217], [7.131, 6.454, 9.37], [2.089, 0.552, 14.157], [9.602, 6.203, 11.522], [10.238, 1.169, 11.6], [1.905, 7.734, 11.46], [8.961, 0.853, 10.651], [1.106, 8.886, 6.026], [6.704, 4.142, 10.493], [4.436, 5.568, 5.628], [0.708, 10.421, 5.566], [0.775, 2.687, 9.746], [4.964, 9.688, 5.627], [10.241, 6.297, 6.422], [1.336, 2.779, 5.524], [8.078, 8.75, 12.03], [3.68, 4.065, 14.526], [6.53, 8.795, 12.46], [6.011, 2.096, 14.284], [2.48, 10.414, 12.711], [2.292, 3.314, 14.669], [9.446, 5.297, 10.116], [2.011, 4.146, 6.156], [1.533, 9.102, 12.239], [1.316, 8.785, 7.653], [4.153, 4.334, 8.108], [6.039, 2.873, 12.875], [5.995, 3.208, 6.099], [0.04, 7.7, 5.644], [4.352, 5.691, 7.249], [0.697, 6.627, 11.614], [9.073, 5.353, 12.775], [7.597, 3.036, 5.993], [9.241, 5.176, 5.754], [3.1, 10.207, 9.236], [1.036, 2.127, 11.268], [5.992, 5.528, 10.1], [9.753, 3.099, 7.465], [8.629, 7.443, 11.216], [5.626, 4.54, 5.234], [3.855, 8.33, 7.548], [4.02, 8.399, 5.918], [4.667, 7.1, 5.182], [5.421, 1.825, 5.495], [1.115, 1.322, 7.674], [9.382, 1.018, 9.081], [2.792, 3.655, 7.509], [5.012, 0.698, 7.845], [2.661, 8.774, 8.57], [3.067, 4.83, 5.114], [4.657, 2.796, 14.979], [8.626, 5.834, 8.81], [5.474, 0.418, 10.395], [6.086, 3.645, 17.354], [2.252, 2.359, 21.568], [7.301, 2.311, 15.238], [7.598, 5.334, 17.304], [9.081, 8.786, 17.357], [7.501, 8.756, 21.141], [2.25, 6.17, 20.046], [0.501, 8.757, 21.144], [0.501, 3.506, 21.143], [7.501, 7.283, 19.753], [5.819, 0.566, 14.011], [0.5, 10.008, 19.559], [1.588, 8.62, 17.165], [0.502, 2.035, 19.754], [5.752, 7.611, 21.567], [0.501, 4.758, 19.561], [4.188, 4.58, 17.54], [9.249, 10.05, 21.515], [2.687, 3.204, 17.416], [9.306, 6.206, 17.996], [-0.181, 9.884, 15.398], [9.25, 2.359, 21.567], [7.003, 9.101, 15.56], [4.002, 8.756, 21.145], [7.5, 2.034, 19.753], [5.912, 2.37, 10.988], [5.75, 6.17, 20.045], [9.051, 0.912, 17.924], [2.17, 0.51, 17.837], [5.729, 6.02, 17.893], [0.165, 7.201, 15.307], [2.25, 7.61, 21.57], [3.911, 8.472, 15.524], [5.75, 0.921, 20.043], [9.251, 7.609, 21.569], [6.212, 0.773, 17.862], [2.408, 6.017, 17.952], [3.999, 4.756, 19.562], [0.648, 6.76, 17.198], [7.5, 10.007, 19.558], [0.487, 3.461, 17.546], [3.999, 10.006, 19.56], [5.312, 6.947, 13.907], [2.248, 10.051, 21.518], [2.25, 0.921, 20.044], [0.501, 7.284, 19.754], [9.251, 0.921, 20.042], [5.751, 2.36, 21.568], [5.75, 4.802, 21.52], [8.937, 8.694, 13.37], [8.879, 3.631, 17.427], [7.501, 3.506, 21.144], [4.001, 2.034, 19.755], [0.599, 1.835, 16.387], [4.0, 7.282, 19.757], [7.498, 4.757, 19.56], [2.248, 4.801, 21.52], [7.472, 2.197, 17.198], [9.251, 6.17, 20.045], [5.331, 9.173, 14.203], [4.131, 0.404, 16.236], [3.936, 9.706, 12.728], [8.984, 8.35, 15.29], [3.602, 9.371, 17.323], [9.25, 4.799, 21.517], [7.897, 6.301, 15.608], [2.671, 1.66, 15.951], [5.751, 10.052, 21.517], [0.198, 10.311, 17.246], [7.08, 9.458, 17.58], [4.001, 3.505, 21.145], [5.221, 9.427, 11.349], [7.424, 6.05, 13.711], [1.379, 8.748, 14.952], [4.814, 6.855, 15.738], [8.436, 3.817, 11.435], [-0.395, 5.484, 14.55], [7.856, 1.967, 10.98], [2.034, 4.87, 12.09], [0.883, 2.378, 13.868], [5.412, 8.597, 17.833], [0.543, 4.888, 16.329], [3.956, 5.203, 15.642]]}, "run_times": ["melt and quench of 2 cells with the learned potential PET-MAD, 64 runs (156 atoms): 1,979 to 5,468 s each on 4 vCPUs (AMD EPYC, Intel Xeon).", "r²SCAN relaxation, 126 runs (156 atoms): 79 to 797 s each on 16 vCPUs (AMD EPYC, Intel Xeon).", "HSE06 single point, 4 runs (156 atoms): 360 to 636 s each on 16 vCPUs (AMD EPYC, Intel Xeon)."]}